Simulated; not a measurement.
{"formula": "Nb3Mo2", "space_group": "I4/mmm", "property": "electric field gradients and quadrupole couplings", "method": {"name": "r²SCAN", "program": "dft", "known_error": "In our tests on 74 crystals, 83 quadrupole couplings of various elements lay typically 10% from the measured ones, and within 25% four times in five, though small ones can be far off."}, "notes": ["The gradients are for atoms at rest. Vzz is the tensor's principal value of largest size. A coupling is the size of eQVzz/h, for the isotope's tabulated quadrupole moment Q (Stone, IAEA, INDC(NDS)-0833, 2021). A site's number counts its element's sites in the structure's order."], "caution": "Some of these results are doubtful; see the notes after them.", "values": {"sites": {"Nb1": {"Vzz_1e21_V_per_m2": -1.12, "asymmetry": 0.0, "Vzz_axis": "along c", "isotope": "93Nb", "quadrupole_coupling_size_MHz": 8.69, "highest_NQR_line_MHz": 1.45}, "Nb2": {"Vzz_1e21_V_per_m2": 0.48, "asymmetry": 0.0, "Vzz_axis": "along c", "isotope": "93Nb", "quadrupole_coupling_size_MHz": 3.68, "highest_NQR_line_MHz": 0.613}, "Mo": {"Vzz_1e21_V_per_m2": null}}}, "structure": {"cell": {"a": 3.231, "c": 16.217}, "sites": [["Nb", "2a", 0, 0, 0], ["Nb", "4e", 0, 0, 0.1959], ["Mo", "4e", 0, 0, 0.4]], "relaxed_in": "r²SCAN", "starting_structure": "a calculated one from the Alexandria database"}, "ground_state": {"method": "r²SCAN", "program": "dft", "energy_above_hull_meV_per_atom": 0, "magnetic_order": "none"}, "notes_on_the_results": {"notes": ["In 10²¹ V/m², Vzz comes out as +0.05 (asymmetry 0.00) at Mo. That isn't given as a value, since it changes much with the k-points.", "At Nb1, a coarser mesh of k-points changes the gradient by 7%.", "At Nb2, a coarser mesh of k-points changes the gradient by 15%.", "By Löwdin's projections, Nb1's d orbitals hold 4.24 electrons, and dxy + dx²−y² − (dxz + dyz)/2 − dz² is −0.02, with z along the axis of Vzz; Nb2's d orbitals hold 4.30 electrons, and dxy + dx²−y² − (dxz + dyz)/2 − dz² is +0.01, with z along the axis of Vzz. These counts move charge from anions to cations, so they compare only between sites with like neighbours, and to about 0.03 electron. A positive imbalance makes Vzz more positive, but uneven p orbitals, which aren't counted, often outweigh it."]}, "run_times": {"this_property": ["r²SCAN single point with electric field gradients (5 atoms, 5,400 k-points): 8 s on 16 vCPUs (AMD EPYC).", "r²SCAN single point with electric field gradients (5 atoms, 2,304 k-points): 14 s on 4 vCPUs (AMD EPYC).", "r²SCAN single point (5 atoms, 1,125 k-points): 8 s on 4 vCPUs (AMD EPYC).", "Together these used 3.6 vCPU-minutes."]}}